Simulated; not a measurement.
{"formula": "LaGa3(BO3)4", "space_group": "R32", "property": "large polarons", "method": {"name": "r²SCAN, by Fröhlich's model and Feynman's solution of it, from the band masses, the Born charges and the vibrations at Γ", "program": "dft", "known_error": "In our tests on six simple semiconductors and halides, the electrons' coupling lay within 20% of the value that follows from measurements in five (listed by Devreese, arXiv:cond-mat/0004497) and was half of it in CuCl (whose measured phonon we took from memory), and holes, edges of d or f bands and compounds of Pb, Bi or Po weren't tested."}, "notes": ["Masses are in electron masses, at the polar phonons' energy from each band edge, and α is the Fröhlich coupling. The model leaves out short-range forces, which can trap a carrier whatever its α.", "Here k is in the reciprocal vectors of the cell that is given.", "The remaining notes are on the crystal's structure and ground state.", "The gap in r²SCAN is typically 20 to 30% too narrow, by our tests."], "caution": "Some of these results are doubtful; see the notes after them.", "structure": {"cell": {"a": 9.532, "c": 7.557}, "sites": [["La", "3a", 0, 0, 0], ["Ga", "9d", 0.553, 0, 0], ["B", "3b", 0, 0, 0.5], ["B", "9e", 0.4433, 0, 0.5], ["O", "9e", 0.5891, 0, 0.5], ["O", "9e", 0.8544, 0, 0.5], ["O", "18f", 0.0289, 0.2179, 0.1903]], "relaxed_in": "r²SCAN", "starting_structure": "a calculated one from the Alexandria database"}, "values": {"electron_frohlich_coupling": null, "electron_polaron_binding_meV": null, "electron_polaron_mass_m_e": null, "hole_frohlich_coupling": null, "hole_polaron_binding_meV": null, "hole_polaron_mass_m_e": null, "mean_longitudinal_polar_phonon_meV": null}, "ground_state": {"method": "r²SCAN", "program": "dft", "energy_above_hull_meV_per_atom": 12, "magnetic_order": "none"}, "notes_on_the_results": {"notes": ["A polar vibration is so soft that the coupling depends on small errors in the forces. The lowest polar one lies at 17 cm⁻¹, and its kinetic energy is 45% La, 37% O and 15% Ga. Adding (2.5 meV)² to the square of each vibration's energy changes the coupling by more than our limit of 8%.", "ε∞ is 3.40 and ε₀ is too large to be sure of, and 1/ε∞ − 1/ε₀, as a mean over directions, is 0.255. The longitudinal polar modes that screen most lie between 5 and 176 meV. One mean stands for them only roughly. Of all this, only ε∞ counts as a value.", "Electrons, at a point near k = (0.02, 0, 0.62): the conductivity mass is 1.5, and α uses ⟨√m⟩² = 1.5. Summed over the polar modes, α is 7.57, and with a mean phonon of 36 meV the length √(ħ/2mω) is 8.3 Å. The polaron is bound by 323 meV, and its mass is 34. The polaron's binding and mass are unsure, since so strongly coupled a carrier may well trap itself and hop, which a large polaron's model doesn't describe. None of these numbers for the electrons counts as a value, since they rest on that soft vibration.", "Holes, at the zone-boundary point k = (0, 1, 0.5): the conductivity mass is 3.9, and α uses ⟨√m⟩² = 4.7. Summed over the polar modes, α is 13.63, and with a mean phonon of 35 meV the length √(ħ/2mω) is 4.8 Å. The polaron is bound by 790 meV, and its mass is 3700. With the band's anisotropy, the coupling is taken to add to the polaron's mass as α = 15.62 would in a round band. By direction and band, the masses run from about 2.8 to 13 or more, so one mass stands for them only roughly. The polaron's binding and mass are unsure, since so strongly coupled a carrier may well trap itself and hop, which a large polaron's model doesn't describe. Another valley at Γ, 0.10 eV further from the gap, is left out. None of these numbers for the holes counts as a value, since they rest on that soft vibration.", "The lowest vibration at Γ, at 17 cm⁻¹, is too near zero to tell whether the crystal would distort."]}, "run_times": {"this_property": ["r²SCAN DFPT Γ-point phonons, permittivity and Born charges with their ground state (20 atoms, 54 k-points, further k-points of its own for the field's response): 39 s on 16 vCPUs (AMD EPYC).", "r²SCAN single point with band energies, 2 runs (20 atoms, 54 k-points): 8 s (bands at 56 k-points) and 24 s (bands at 393 k-points) on 16 vCPUs (AMD EPYC).", "r²SCAN single point with band energies, 4 runs (20 atoms, 54 k-points): from 10 s (bands at 1 k-point) to 13 s (bands at 6 k-points) on 4 vCPUs (AMD EPYC), summing to 47 s.", "Together these used 22 vCPU-minutes."]}}